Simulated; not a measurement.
{"formula": "RbU3O9", "space_group": "Cmmm", "property": "Bader charges", "method": {"name": "r²SCAN+U (U = 1 eV on uranium), with Bader's analysis of the density", "program": "our DFT code", "known_error": "In our tests on over 100 crystals, our DFT code's and VASP's mean charges of an element differed by 0.01 e in the median, and by about 0.3 e at most, in perchlorates, where our DFT code's match a calculation with all the electrons."}, "notes": ["Sites are numbered by element in the order of the structure's list, and are given only where an element's atoms differ by 0.05 e or more.", "A Bader charge is not an oxidation state: in a salt it's usually smaller, and in an alloy it also counts how the atoms share the space.", "Our own script averages the atoms' charges, and gives any maximum of the density on a bond between two like atoms of a non-metal or metalloid to those atoms.", "The values leave out spin–orbit coupling.", "The remaining notes are on the crystal's structure and ground state.", "The ground state's moments on uranium are the spins alone, without the orbital moments that spin–orbit coupling brings. The real moments on uranium, and their order, may be quite different, or they may vanish.", "In our tests on UO₂, CeO₂ and CeF₃, the gap in r²SCAN+U was about 1 to 3 eV too narrow (against the measured gaps in Chen and Kaltsoyannis, J. Phys. Chem. C 126, 11426, 2022; Lukens et al., Chemical Science, 2023; and Itoh et al., Journal of Luminescence, 2009).", "With spin–orbit coupling a gap in r²SCAN+U is usually too narrow, so it needn't be nearer the real one than the gap without.", "r²SCAN+U can choose the wrong magnetic order, or give one to a crystal that really has none.", "With a U, an order of the f orbitals can distort a crystal far more than it really does."], "values": {"mean_charges_e": {"Rb": 0.93, "U": 3.03, "O": -1.11}, "charges_of_unlike_sites_e": {"U1": 2.91, "U2": 3.08}, "mean_basin_volumes_Å3": {"Rb": 32.5, "U": 14.8, "O": 17.4}}, "structure": {"cell": {"a": 8.109, "b": 13.84, "c": 4.172}, "sites": [["Rb", "2a", 0, 0, 0], ["U", "2c", 0.5, 0, 0.5], ["U", "4f", 0.25, 0.25, 0.5], ["O", "2b", 0.5, 0, 0], ["O", "4e", 0.25, 0.25, 0], ["O", "4j", 0, 0.21, 0.5], ["O", "8q", 0.1978, 0.3936, 0.5]], "relaxed_in": "r²SCAN+U (U = 1 eV on uranium)", "starting_structure": "a calculated one from the Alexandria database"}, "ground_state": {"method": "r²SCAN+U", "program": "our DFT code", "energy_above_hull_meV_per_atom": 20, "magnetic_order": "antiferromagnetic"}, "notes_on_the_results": {"notes": ["The remaining notes are on the crystal's structure and ground state.", "The crystal's relaxation began in space group P6/mmm with 13 atoms in the primitive cell, and didn't keep that symmetry."]}, "run_times": {"this_property": ["Our DFT code, r²SCAN+U single point with Bader charges (26 atoms, 90 k-points, spin-polarised): 1.7 min on 16 vCPUs (Intel Xeon)."]}}